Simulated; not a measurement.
{"formula": "In3NpCl6", "space_group": "P2_1/c", "property": "relaxed structure and formation energy", "method": {"name": "r²SCAN+U (U = 1 eV on Np)", "program": "dft", "known_error": "On 18 oxides and halides of Np and Pu in our tests, each left out of the fit of its elements' energies, it missed measured formation enthalpies by 0.04 eV per atom on average, but, partly against estimated enthalpies, it put some halides 0.05 to 0.27 too low."}, "notes": ["A learned potential took the relaxation's first steps, and DFT finished it. No distortion of lower symmetry was looked for, except any that an order of spins or orbitals brings, so the crystal may be unstable against one.", "The values with spin–orbit coupling rest on a further run, with no atom moved and the spins started along c. All the others leave it out.", "The hull is built from a list of measured and predicted phases of these elements, in the same method. Most of those were relaxed by a learned potential and then loosely by DFT, which in a few left the potential's cell as it was.", "The energies of the metals with a U, and of O₂, F₂ and Cl₂, each have a shift that is fitted to measured formation enthalpies.", "In our tests on halides, partly against estimated enthalpies, the method favoured trivalent Np too much, by up to 0.25 eV per atom, which bears on the energy above the hull.", "A label such as In1 counts that element's sites, in the structure's order.", "The formation energy is relative to tetragonal In, Np's fitted energy and Cl₂'s fitted energy.", "Our list of phases has no other structure of this formula, so none was compared.", "The moments on neptunium are the spins alone, without the orbital moment, which opposes the spin and is usually as large or larger. The real moments on neptunium, and their order, may be quite different, or they may vanish.", "Neptunium has no stable isotope, so this crystal is radioactive.", "The formation energy isn't corrected for spin–orbit coupling.", "In our tests on NpO₂ and PuO₂, the gap in r²SCAN+U was 0.9 to 1.4 eV too narrow (against the measured gaps in McCleskey et al., J. Appl. Phys. 113, 013515, 2013).", "With spin–orbit coupling a gap in r²SCAN+U is usually too narrow, so it needn't be nearer the real one than the gap without.", "r²SCAN+U can choose the wrong magnetic order, or give one to a crystal that really has none."], "caution": "Some of these results are doubtful; see the notes after them.", "values": {"formation_energy_eV_per_atom": -1.52, "energy_above_hull_meV_per_atom": 45, "band_gap_eV": 2.49, "gap_is_direct": true, "least_direct_gap_eV": 2.49, "density_g_per_cm3": 4.05, "volume_Å3_per_atom": 32.57, "magnetic_order": "ferromagnetic", "kind_of_order_is_decided_in_this_method": false, "net_moment_μB_per_formula_unit": 4.0, "band_gap_with_spin_orbit_eV": 2.19, "dimensions_of_bonding": 3, "is_polar": false, "nearest_neighbours_Å": {"Np–Cl": 2.75, "In–Cl": 3.0}, "neighbours": {"In1": "6 Cl (2 at 3.16, 2 at 3.20 and 2 at 3.22 Å) [InCl₆ octahedron, angles 75 to 105°]", "In2": "6 Cl at 3.00 to 3.32 Å [1 more Cl at 3.84 Å]", "Np": "6 Cl (2 at 2.75, 2 at 2.76 and 2 at 2.77 Å) [NpCl₆ octahedron, angles 86 to 94°]", "Cl1": "1 Np at 2.77 Å and 3 In (1 at 3.10, 1 at 3.17 and 1 at 3.20 Å)", "Cl2": "1 Np at 2.75 Å and 3 In (1 at 3.22, 1 at 3.29 and 1 at 3.32 Å)", "Cl3": "1 Np at 2.76 Å and 3 In (1 at 3.00, 1 at 3.16 and 1 at 3.32 Å)"}, "lowest_mixture_of_other_formulas": [{"formula": "InCl", "space_group": "P2_13", "share_of_atoms": 0.6, "formation_energy_eV_per_atom": -0.968, "structure_is_from": "the Materials Project"}, {"formula": "NpCl3", "space_group": "P6_3/m", "share_of_atoms": 0.4, "formation_energy_eV_per_atom": -2.461, "structure_is_from": "the Materials Project"}], "energy_above_that_mixture_meV_per_atom": 45}, "structure": {"cell": {"a": 7.335, "b": 8.452, "c": 12.243, "beta": 120.89}, "sites": [["In", "2a", 0, 0, 0], ["In", "4e", 0.201, 0.0736, 0.7339], ["Np", "2d", 0.5, 0, 0.5], ["Cl", "4e", 0.1401, 0.1538, 0.4645], ["Cl", "4e", 0.256, 0.7308, 0.4161], ["Cl", "4e", 0.422, 0.0745, 0.2602]], "relaxed_in": "r²SCAN+U (U = 1 eV on Np)", "before_relaxation": {"source": "a calculated one from the Open Quantum Materials Database", "space_group": "P2_1/c", "cell": {"a": 7.359, "b": 8.312, "c": 12.574, "beta": 121.6}, "sites": [["In", "2a", 0, 0, 0], ["In", "4e", 0.2057, 0.0727, 0.7331], ["Np", "2d", 0.5, 0, 0.5], ["Cl", "4e", 0.1447, 0.1639, 0.4566], ["Cl", "4e", 0.2621, 0.7247, 0.4194], ["Cl", "4e", 0.4087, 0.0708, 0.265]]}}, "notes_on_the_results": {"notes": ["Through its 6 Cl, In1 shares faces with 2 In, and corners with 6 In (In–Cl–In 82 to 119°) and 6 Np. Through its 6 Cl, In2 shares a face with 1 In, edges with 1 In and 2 Np, and corners with 7 In (In–Cl–In 82 to 141°) and 2 Np. Through its 6 Cl, Np shares edges with 4 In, and corners with 10 In.", "The magnetic order is undecided, since the lowest states are too close to rank with confidence. The spins lie 7.3 Å or more apart and hardly couple, so they would be paramagnetic at all but the lowest temperatures.", "The gap depends on the order: in r²SCAN+U and on the same k-points, another state, with opposed spins and no net moment, has a gap that is 0.09 eV wider.", "Occupations of the f shells' natural orbitals, out of 1 for each spin, with U = 1 eV on Np: Np, majority 1.00 × 3, 0.99, 0.04 × 2, 0.01 and minority 0.04 × 2, 0.03, 0.01 × 3, 0.00. These 5f orbitals are found without spin–orbit coupling, which would mix them, so the real states are combinations of them.", "The electrons with a U may settle in several states, and this is the lowest that a search found in this cell.", "The band gap is direct, at the zone-boundary point k = (0.5, 0, 0). Both edges of the gap belong to the majority spin. The conduction bands are as low at a point near k = (0.5, 0.28, 0), to within 0.01 eV. Here k is in the reciprocal axes of the conventional cell."]}, "run_times": {"relaxation_and_ground_state": ["The learned potential PET-OMat, first guess at the structure, which DFT may not use (20 atoms): 12 s on 4 vCPUs (AMD EPYC).", "r²SCAN+U single point, 7 runs (20 atoms, spin-polarised): from 73 s (12 k-points, light settings) to 29 min (18 k-points) on 4 vCPUs (Intel Xeon), summing to 40 min.", "r²SCAN+U single point, 5 runs (spin-polarised, light settings): from 21 s (40 atoms, 9 k-points) to 65 s (40 atoms, 8 k-points) on 16 vCPUs, summing to 3.0 min.", "r²SCAN+U search for the lowest filling of the orbitals, 2 runs (20 atoms, 4 k-points, spin-polarised, light settings): 89 s to 11 min each on 4 vCPUs (Intel Xeon).", "r²SCAN+U relaxation, 4 runs (spin-polarised): from 1.8 min (20 atoms, 60 k-points, 2 steps) to 9.8 min (40 atoms, 36 k-points, 2 steps) on 16 vCPUs, summing to 25 min.", "r²SCAN+U single point with band energies, 3 runs (20 atoms, spin-polarised): from 17 s (12 k-points, bands at 15 k-points) to 1.9 min (72 k-points, bands at 31 k-points) on 16 vCPUs, summing to 3.0 min.", "r²SCAN+U+SOC single point with band energies (20 atoms, 12 k-points, bands at 15 k-points): 9.2 min on 16 vCPUs (Intel Xeon).", "r²SCAN+U+SOC single point with band energies (20 atoms, 12 k-points, with a search for the band edges over many further k-points): 22 min on 32 vCPUs (Intel Xeon).", "Together these used 26 vCPU-hours."]}}